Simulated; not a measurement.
{"formula": "Y2Ir5P2", "space_group": "P4/mmm", "property": "optical response and colour of a metal", "method": {"name": "r²SCAN", "program": "dft", "known_error": "In our tests on 21 metals, its reflectance near 633 nm missed the measured one by 4 percentage points in the median, but by 19 to 28 in copper, TiN and AuAl₂, and in an earlier test by 38 in VN."}, "notes": ["The spectrum is that of independent particles, without local fields or spin–orbit coupling. The free electrons' damping isn't calculated, but taken as 0.1 eV. The transitions between bands are smeared by 0.1 eV, and their lifetimes, which would smooth peaks and dips, are left out.", "A reflectance is a flat surface's at normal incidence, and the colour is that of its mirror reflection in daylight. They and ε are means over polarisations. The film is free-standing and has that mean ε, and the sunlight is AM1.5G. The sphere is far smaller than the wavelength, and a value for a range is a mean over photon energy.", "The lowest plasmon is taken as the first energy at which ε₁ rises through zero with an ε₂ under 2, or under 5 if that zero is sharp. The strongest peak of energy loss can lie far higher. Over 8 eV ε₁ often grazes zero, so the plasmon can be many eV wide, and another zero could have counted. Its energy hasn't been tested against measurement."], "structure": {"cell": {"a": 4.081, "c": 8.71}, "sites": [["Y", "1a", 0, 0, 0], ["Y", "1b", 0, 0, 0.5], ["Ir", "1c", 0.5, 0.5, 0], ["Ir", "4i", 0, 0.5, 0.2398], ["P", "2h", 0.5, 0.5, 0.3641]], "relaxed_in": "r²SCAN", "starting_structure": "a calculated one from the Alexandria database"}, "values": {"unscreened_plasma_energy_of_free_electrons_eV": 3.42, "least_unscreened_plasma_energy_over_polarisations_eV": 2.83, "polarisation_of_plasmon_and_onset": "across c", "lowest_plasmon_eV": 21.65, "interband_onset_eV": null, "reflectance_percent": {"450 nm": 55, "550 nm": 56, "633 nm": 57, "650 nm": 57}, "permittivity_at_633_nm": {"ε1": 5.3, "ε2": 27}, "interband_ε2": {"0.5 eV": 32, "0.75 eV": 42, "1 eV": 23, "1.25 eV": 27, "1.5 eV": 31, "2 eV": 27, "3 eV": 17, "5 eV": 9.0}, "colour_CIELAB": {"L*": 79, "a*": 1, "b*": 1, "C*": 1}, "sunlight_absorbed_by_an_opaque_piece_percent": 44, "daylight_through_a_10_nm_film_percent": 17, "width_of_hyperbolic_range_eV": 0.0, "absorption_of_a_small_sphere_in_water_um2_per_um3": {"400 to 700 nm": 11, "700 to 1350 nm": 3.4}, "mean_interband_ε2_from_800_to_2500_nm": 32}, "ground_state": {"method": "r²SCAN", "program": "dft", "energy_above_hull_meV_per_atom": 11, "magnetic_order": "none"}, "notes_on_the_results": {"notes": ["The free electrons' plasma energy is 3.42 eV (3.7 across c and 2.8 along c). The plasmon is given for light polarised across c, where the crystal conducts best. That polarisation's ε₁ first rises through zero at 0.42 eV, but with an ε₂ of 42 that is too damped to count as a plasmon. The lowest zero that is sharp, or has little loss, is the plasmon at 21.65 eV.", "Up to 8 eV, the mean ε₂ of the transitions between bands has local peaks of 50 at 0.7 eV and 33 at 1.6 eV. For light polarised across c, the ε₂ of the transitions between bands is already over 1 at 0.3 eV, the lowest energy that is looked at, so no onset is given. A clear window, in which it stays under 1 just above the plasmon, is looked for only where the plasmon lies under 5 eV.", "At 633 nm, depending on the polarisation, it reflects 58% across c and 55% along c, a contrast of 3 points.", "The absorption of a small sphere of it in water has no strong, clear peak between 0.5 and 5 eV, but rises to 50 μm² per μm³ by 5 eV. The sphere's plasmon needs ε₁ near −3.5 and a small ε₂.", "From 4.75 eV to 5.24 eV, ε₁ is negative for one polarisation and positive for another, and that is the widest of several such stretches. But to count as hyperbolic it has to be larger in size than ε₂ in both, and no such range is 0.05 eV wide. Within that stretch it comes nearest at 4.88 eV, where ε is −0.51 + 11i across c and 0.83 + 7.6i along c."]}, "run_times": {"this_property": ["r²SCAN single point with independent-particle optics (9 atoms, 432 k-points, 138 bands, k·p interpolation between the k-points): 2.2 min on 4 vCPUs (AMD EPYC)."]}}